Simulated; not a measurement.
{"formula": "SrAlF6", "space_group": "R-3m", "property": "band gap", "method": {"name": "HSE06, without phonons or spin–orbit coupling", "program": "dft", "known_error": "In our tests HSE06 and r²SCAN disagreed on which magnets are half-metals, as on Co₂MnSi and Co₂FeSi, and we have no test of one spin's gap against measurement."}, "notes": ["HSE06 exaggerates a metal's splitting of the spins, and can make a half-metal of one that really has no such gap, or no moments.", "The calculation keeps the crystal's symmetry, so it could miss a gap that needs orbitals or charges to order, or atoms to pair.", "The remaining notes are on the crystal's structure and ground state.", "r²SCAN can give a metal moments that are too large, or that the real one lacks, and can choose the wrong order."], "caution": "The crystal's structure or ground state is in some doubt; see the notes after the results.", "values": {"band_gap_eV": 0.0, "gap_of_one_spin_eV": 10.78, "sizes_of_the_largest_moments_within_atomic_spheres_μB": {"F": 0.16}}, "structure": {"cell": {"a": 6.955, "c": 6.902}, "sites": [["Sr", "3a", 0, 0, 0], ["Al", "3b", 0, 0, 0.5], ["F", "18h", 0.1184, 0.8816, 0.6577]], "relaxed_in": "r²SCAN", "starting_structure": "a calculated one from the Alexandria database"}, "ground_state": {"method": "r²SCAN", "program": "dft", "energy_above_hull_meV_per_atom": 94, "band_gap_eV": 0.0, "magnetic_order": "ferromagnetic", "kind_of_order_is_decided_in_this_method": false}, "notes_on_the_results": {"notes": ["The bands touch, cross or nearly do, so any gap is under 0.05 eV.", "The band edges aren't followed once the gap has closed, so how far the bands overlap or have crossed is unknown.", "It is a half-metal in HSE06: the majority spin has a gap of 10.78 eV, with the Fermi level about 1.0 eV above the gap's lower edge.", "In r²SCAN it is a half-metal too.", "The remaining notes are on the crystal's structure and ground state.", "The magnetic order is undecided, since the lowest states are too close to rank with confidence.", "The crystal's carriers and moments are those of holes in its anions' p bands. A functional without exact exchange spreads such holes too far, and so can a hybrid on the same symmetric structure. A real crystal would probably trap them, on single anions or in bonds between two, and not be a magnetic metal."]}, "run_times": {"this_property": ["HSE06 single point with band energies (8 atoms, 160 k-points, bands at 4 k-points, spin-polarised): 30 s on 16 vCPUs (AMD EPYC)."]}}